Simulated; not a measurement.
{"material": "amorphous SiO₂/largely crystalline HfO₂ with an oxide layer of 50% In and 50% Sr", "family": "dipole layers between amorphous silica and largely crystalline hafnia", "design": {"dopant": "Sr", "codopant": "In", "share": 50}, "added_cations_1e14_per_cm2": {"In": 3.63, "Sr": 3.63}, "method": "Learned potentials made this structure. NEP89 quenched the two films, and PET-MAD relaxed them, and then, with every mass set to 25 u, melted the middle of the stack at 5000 K, held it at 3200 K for 4.5 ps, cooled it to 1400 K in 9 ps and then to 100 K, and relaxed it. r²SCAN at 500 eV (PAW, Γ point, dipole correction) then relaxed it for up to 12 steps, towards 0.12 eV/Å. Atoms tagged 0 stayed where the potentials put them, and those tagged 2 moved as one body. The undoped stacks' and crystalline oxides' values were calculated beforehand in the DFT code, with the same PAW files. A threshold shift is the vacuum step of a blank, which is the same stack with a layer of HfO₂, less this stack's.", "check_against_measurements": "This method missed its check: for six elements, differences between mean shifts were 0.32 V off, where 0.25 was allowed and predicting no change gives 0.44. That supports a large change's direction, and not its size. The other quantities are unchecked. No measured shift was compared for In. Measured with Sr alone, in other stacks: the most negative of five caps of unknown dose (Kirsch et al., Applied Physics Letters, 2008), whose shifts were 0.25 to 0.6 V in size (Sivasubramani et al., VLSI Symposium 2007).", "limits": "There is no silicon channel, gate metal or fixed charge, and the layer was put at the interface by hand. The potentials have no explicit long-range electrostatics. PET-MAD's energies favour large dipoles more than r²SCAN's do, so it probably exaggerates differences between layers. The slab's free faces can set its gap. The melt's height is fixed by an assumed volume for each oxide, which the added thickness mostly repeats.", "note": "This is one small glass. Its step scatters from glass to glass by 0.6 to 1.2 V, depending on the layer, so only the mean of many is a prediction. A state's shares are as the DFT code divides it among the atoms, and another division would give other shares.", "zero_of_the_shifts": "The blank only adds HfO₂ to HfO₂, which should shift nothing, yet its vacuum step lies 0.26 ± 0.05 V from that of the stack with no layer, for an unknown cause. So the zero of these shifts is unsure by about that much, and those from the blank were mostly more negative than the measured ones.", "threshold_shift_of_all_cells_V": {"mean": -0.814, "standard_error": 0.07, "cells": 127, "mean_from_the_stack_with_no_layer": -0.549}, "r2SCAN": {"vacuum_step_hafnia_less_silica_eV": -1.391, "slab_gap_eV": 3.21, "highest_filled_state_shares": {"Si": 0.03, "O": 0.94, "Hf": 0.01, "In": 0.0, "Sr": 0.02}, "lowest_empty_state_shares": {"Si": 0.04, "O": 0.58, "Hf": 0.04, "In": 0.31, "Sr": 0.03}, "threshold_shift_V": -0.45, "largest_force_left_eV_per_angstrom": 0.119, "dopants": {"In": {"effective_coordination_number": 4.18, "oxygen_bond_angstrom": 2.092, "share_of_its_oxygens_on_Si": 0.54, "share_of_its_oxygens_on_Hf": 0.46}, "Sr": {"effective_coordination_number": 4.74, "oxygen_bond_angstrom": 2.569, "share_of_its_oxygens_on_Si": 0.37, "share_of_its_oxygens_on_Hf": 0.74}}, "Si_O_Si_bridges": 42, "oxygens_on_one_Si": 12, "O_O_bonds": 0}, "structure_from_the_learned_potentials": {"cell_angstrom": [10.5, 10.5, 29.0], "elements": "Si O O O O Si Si O O O Si O Si O O Si Si O Si Si O O O O O O O Si O O Si O O O O O O O Si O Si Si O O Si O Si O O O O Si O O O O Si O O O Si O O Si O O Si O O Si Si Si O O O O Hf O O Hf Hf O O O O O Hf O O O O O Hf O O O Hf O O O O O O Hf O O Hf Hf Hf O O O O O Hf O O Hf Hf Hf O O Hf O O Hf O O O O Hf Hf O O Hf O Hf O Hf Hf O Hf Hf O O In O O O Sr In O Sr O O O In Sr O In O Sr", "tags": "111110100100100011010101010011010011110010011010100100100001111001011011112111211211121112121122212211112122121221111112222221212122112222122222111111111111111111", "positions_angstrom": [[9.301, 3.024, 12.391], [8.061, 7.065, 12.89], [1.38, 8.078, 11.044], [4.048, 3.738, 16.404], [9.035, 1.847, 13.48], [1.683, 9.349, 5.819], [9.152, 6.901, 9.483], [3.358, 4.165, 8.414], [4.925, 0.256, 5.576], [8.564, 8.293, 10.04], [9.61, 0.079, 6.003], [5.833, 0.377, 8.043], [1.198, 9.74, 11.082], [0.012, 7.313, 8.695], [5.95, 8.423, 5.247], [5.747, 9.278, 8.313], [7.777, 1.952, 9.825], [3.143, 4.116, 13.284], [7.364, 8.308, 6.091], [4.912, 1.839, 10.778], [2.105, 6.207, 7.662], [8.639, 2.772, 10.934], [8.967, 1.576, 5.825], [0.41, 3.082, 12.37], [4.511, 8.769, 7.368], [5.815, 8.832, 9.835], [7.072, 8.589, 7.674], [4.584, 9.181, 5.774], [7.796, 9.656, 12.188], [10.114, 9.969, 11.427], [1.116, 0.447, 8.124], [4.748, 2.666, 12.122], [8.209, 4.13, 6.515], [3.106, 8.949, 5.096], [8.744, 4.515, 12.932], [3.276, 6.59, 12.318], [6.232, 2.375, 9.98], [1.845, 0.107, 12.267], [8.014, 2.541, 6.747], [8.266, 6.064, 8.416], [8.655, 9.68, 10.834], [0.682, 6.831, 7.29], [0.907, 7.991, 6.212], [10.361, 0.157, 15.531], [5.138, 9.291, 11.223], [1.533, 2.036, 8.109], [7.592, 7.952, 15.812], [8.243, 2.182, 8.319], [1.642, 5.082, 10.173], [2.145, 10.183, 7.131], [6.48, 2.259, 6.339], [7.195, 8.436, 13.015], [10.131, 0.107, 7.56], [10.202, 5.732, 6.634], [5.256, 0.361, 11.349], [7.892, 6.78, 5.922], [8.597, 5.654, 6.866], [3.987, 2.076, 7.149], [8.492, 9.428, 5.683], [6.585, 5.387, 11.496], [2.804, 6.885, 14.006], [3.557, 6.668, 9.745], [8.054, 0.374, 9.981], [5.31, 1.259, 6.78], [0.48, 10.253, 5.125], [3.643, 1.934, 9.752], [3.064, 2.584, 8.347], [1.357, 10.343, 9.59], [3.597, 8.948, 11.038], [2.675, 5.5, 8.982], [2.908, 7.502, 10.992], [8.07, 5.702, 11.974], [1.345, 6.068, 13.94], [3.272, 2.418, 19.192], [1.928, 9.313, 22.091], [7.189, 6.42, 15.476], [5.573, 5.177, 15.768], [3.61, 0.11, 20.281], [8.926, 9.313, 22.089], [3.915, 2.659, 14.563], [3.79, 4.193, 18.414], [3.678, 8.987, 23.903], [3.883, 5.495, 20.094], [7.33, 7.917, 19.778], [0.169, 10.482, 20.298], [1.924, 1.34, 21.889], [0.074, 4.145, 18.638], [8.559, 2.835, 18.903], [1.912, 4.861, 18.259], [5.427, 4.061, 22.089], [8.96, 5.467, 18.144], [8.928, 4.065, 22.092], [5.118, 1.423, 19.744], [5.643, 3.244, 19.154], [3.677, 1.294, 23.843], [0.176, 6.546, 23.854], [3.679, 10.426, 22.373], [1.382, 0.406, 17.849], [7.177, 6.545, 23.849], [1.928, 4.065, 22.088], [0.049, 5.436, 20.251], [7.082, 0.393, 20.221], [2.066, 1.817, 14.801], [7.256, 4.202, 18.384], [0.18, 3.735, 23.902], [7.064, 3.826, 16.484], [5.427, 7.84, 23.479], [0.176, 10.428, 22.374], [6.681, 9.458, 18.619], [7.176, 3.735, 23.904], [8.665, 10.331, 18.18], [0.176, 8.988, 23.902], [8.925, 1.341, 21.892], [0.394, 2.432, 19.579], [5.548, 6.68, 19.77], [5.479, 5.574, 17.934], [10.43, 3.576, 16.676], [9.04, 1.081, 19.714], [9.003, 6.75, 19.769], [8.926, 7.841, 23.48], [8.928, 6.592, 21.895], [3.678, 6.545, 23.851], [5.426, 2.589, 23.479], [5.425, 1.34, 21.893], [0.177, 1.295, 23.846], [1.854, 1.022, 19.724], [7.175, 8.986, 23.904], [1.706, 8.328, 17.138], [5.425, 6.588, 21.896], [5.685, 3.899, 14.26], [8.927, 2.59, 23.478], [1.926, 7.842, 23.483], [7.216, 5.388, 20.188], [4.883, 8.333, 19.04], [0.177, 5.18, 22.38], [5.428, 9.311, 22.087], [3.678, 5.178, 22.378], [7.178, 1.294, 23.85], [0.022, 9.184, 17.21], [7.178, 5.177, 22.377], [1.926, 6.592, 21.898], [1.927, 2.59, 23.475], [7.178, 10.428, 22.376], [3.677, 3.736, 23.903], [9.172, 7.969, 16.18], [0.812, 1.794, 16.422], [2.722, 8.423, 14.296], [6.568, 8.57, 16.871], [9.185, 5.931, 10.802], [7.215, 1.635, 15.207], [1.553, 4.777, 12.206], [4.93, 1.07, 14.974], [9.709, 5.572, 15.334], [7.275, 8.93, 14.538], [4.103, 6.251, 14.838], [5.679, 8.352, 12.444], [4.939, 4.718, 12.438], [3.769, 9.52, 16.073], [5.461, 0.464, 18.087], [0.511, 0.862, 13.581], [10.198, 8.04, 18.937], [2.017, 7.22, 19.359]]}, "structure_after_r2SCAN": {"cell_angstrom": [10.5, 10.5, 29.0], "elements": "Si O O O O Si Si O O O Si O Si O O Si Si O Si Si O O O O O O O Si O O Si O O O O O O O Si O Si Si O O Si O Si O O O O Si O O O O Si O O O Si O O Si O O Si O O Si Si Si O O O O Hf O O Hf Hf O O O O O Hf O O O O O Hf O O O Hf O O O O O O Hf O O Hf Hf Hf O O O O O Hf O O Hf Hf Hf O O Hf O O Hf O O O O Hf Hf O O Hf O Hf O Hf Hf O Hf Hf O O In O O O Sr In O Sr O O O In Sr O In O Sr", "tags": "111110100100100011010101010011010011110010011010100100100001111001011011112111211211121112121122212211112122121221111112222221212122112222122222111111111111111111", "positions_angstrom": [[9.035, 3.059, 12.377], [7.911, 7.091, 12.944], [1.257, 8.135, 11.061], [3.471, 4.002, 16.502], [8.751, 1.91, 13.484], [1.683, 9.349, 5.819], [9.136, 6.909, 9.486], [3.358, 4.165, 8.414], [4.925, 0.256, 5.576], [8.534, 8.305, 10.011], [9.61, 0.079, 6.003], [5.833, 0.377, 8.043], [1.099, 9.804, 11.104], [0.012, 7.313, 8.695], [5.95, 8.423, 5.247], [5.747, 9.278, 8.313], [7.654, 1.933, 9.766], [2.884, 3.951, 12.996], [7.364, 8.308, 6.091], [4.898, 1.9, 10.728], [2.105, 6.207, 7.662], [8.368, 2.79, 10.934], [8.967, 1.576, 5.825], [0.13, 3.114, 12.274], [4.511, 8.769, 7.368], [5.74, 8.848, 9.84], [7.072, 8.589, 7.674], [4.584, 9.181, 5.774], [7.703, 9.637, 12.168], [10.002, 10.05, 11.397], [1.116, 0.447, 8.124], [5.043, 2.789, 12.021], [8.209, 4.13, 6.515], [3.106, 8.949, 5.096], [8.454, 4.537, 12.928], [3.069, 6.651, 12.364], [6.106, 2.326, 9.733], [1.674, 0.17, 12.33], [8.014, 2.541, 6.747], [8.266, 6.064, 8.416], [8.556, 9.687, 10.812], [0.682, 6.831, 7.29], [0.907, 7.991, 6.212], [9.988, 0.147, 15.479], [5.02, 9.339, 11.194], [1.533, 2.036, 8.109], [7.196, 8.07, 15.824], [8.243, 2.182, 8.319], [1.558, 5.084, 10.095], [2.145, 10.183, 7.131], [6.48, 2.259, 6.339], [7.035, 8.466, 13.011], [10.131, 0.107, 7.56], [10.202, 5.732, 6.634], [5.161, 0.41, 11.341], [7.892, 6.78, 5.922], [8.597, 5.654, 6.866], [3.987, 2.076, 7.149], [8.492, 9.428, 5.683], [6.378, 5.542, 11.488], [2.421, 6.968, 13.982], [3.487, 6.675, 9.811], [7.92, 0.36, 9.962], [5.31, 1.259, 6.78], [0.48, 10.253, 5.125], [3.562, 1.97, 9.795], [3.064, 2.584, 8.347], [1.328, 10.366, 9.605], [3.475, 8.994, 11.023], [2.675, 5.5, 8.982], [2.78, 7.544, 11.011], [7.878, 5.764, 11.961], [1.038, 6.046, 13.847], [2.699, 2.595, 19.196], [1.334, 9.529, 22.131], [6.736, 6.552, 15.493], [5.106, 5.362, 15.863], [3.005, 0.3, 20.319], [8.333, 9.529, 22.13], [3.237, 2.938, 14.752], [3.215, 4.394, 18.497], [3.084, 9.202, 23.944], [3.305, 5.714, 20.136], [6.757, 8.123, 19.805], [-0.409, 10.675, 20.348], [1.33, 1.556, 21.93], [-0.512, 4.332, 18.689], [8.008, 3.001, 18.929], [1.327, 5.043, 18.314], [4.833, 4.277, 22.13], [8.368, 5.64, 18.21], [8.334, 4.281, 22.133], [4.532, 1.582, 19.764], [5.065, 3.419, 19.232], [3.083, 1.51, 23.884], [-0.418, 6.762, 23.894], [3.085, 10.642, 22.413], [0.685, 0.659, 17.905], [6.584, 6.761, 23.889], [1.334, 4.28, 22.128], [-0.529, 5.636, 20.295], [6.501, 0.572, 20.24], [1.395, 2.13, 14.84], [6.686, 4.353, 18.449], [-0.414, 3.951, 23.943], [6.468, 3.936, 16.557], [4.833, 8.056, 23.52], [-0.418, 10.644, 22.414], [6.146, 9.651, 18.604], [6.582, 3.951, 23.945], [8.144, 10.512, 18.214], [-0.418, 9.204, 23.943], [8.331, 1.557, 21.933], [-0.184, 2.662, 19.7], [4.991, 6.892, 19.804], [4.951, 5.764, 17.989], [9.833, 3.773, 16.716], [8.467, 1.263, 19.759], [8.416, 6.933, 19.808], [8.333, 8.057, 23.52], [8.334, 6.808, 21.936], [3.085, 6.76, 23.892], [4.833, 2.805, 23.519], [4.831, 1.556, 21.933], [-0.417, 1.51, 23.886], [1.259, 1.244, 19.762], [6.582, 9.202, 23.944], [1.221, 8.551, 17.252], [4.831, 6.804, 21.936], [5.154, 4.077, 14.341], [8.333, 2.805, 23.519], [1.332, 8.058, 23.524], [6.63, 5.582, 20.236], [4.347, 8.508, 18.973], [-0.416, 5.396, 22.421], [4.834, 9.527, 22.128], [3.084, 5.394, 22.418], [6.584, 1.509, 23.89], [-0.492, 9.357, 17.278], [6.584, 5.392, 22.418], [1.332, 6.808, 21.939], [1.334, 2.805, 23.516], [6.585, 10.643, 22.416], [3.083, 3.951, 23.944], [8.77, 8.044, 16.211], [0.047, 1.934, 16.388], [2.235, 8.491, 14.297], [6.187, 8.746, 16.859], [9.074, 5.966, 10.844], [6.51, 2.05, 14.772], [1.262, 4.797, 12.099], [4.236, 1.341, 15.015], [9.394, 5.752, 15.262], [6.987, 9.015, 14.511], [3.63, 6.356, 14.907], [5.532, 8.39, 12.416], [4.721, 4.764, 12.402], [3.206, 9.66, 16.133], [4.872, 0.616, 18.112], [0.195, 0.861, 13.555], [9.632, 8.209, 18.982], [1.433, 7.396, 19.445]]}, "run_times": ["melt and quench of 2 cells with the learned potential PET-MAD, 64 runs (162 atoms): 3,182 to 5,678 s each on 4 vCPUs (AMD EPYC, Intel Xeon).", "r²SCAN relaxation, 128 runs (162 atoms): 132 to 921 s each on 16 vCPUs (AMD EPYC, Intel Xeon).", "HSE06 single point, 4 runs (162 atoms): 503 to 770 s each on 16 vCPUs (AMD EPYC)."]}